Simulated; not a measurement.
{"formula": "BaDy2CuO5", "space_group": "Pnma", "property": "band gap and magnetic moments under pressure", "method": {"name": "r²SCAN, from cells of slightly less and more volume with the shape and atoms relaxed, at 0 K", "program": "our DFT code", "known_error": "In our tests of r²SCAN on nine mostly stiff crystals without moments, the gap's dE/d ln V was on average 1.0 eV from the measured one and its dE/dP 7 meV per GPa, though a soft crystal's error per GPa can be many times that, and those tests say nothing of a magnet's slopes; none of those tests used our PAW files with 4f in the core."}, "notes": ["With 4f held in the core, the band edges are those of the other electrons, and the real crystal may have a 4f level between them.", "The remaining notes are on the crystal's structure and ground state.", "Dy is calculated as trivalent, with its 4f electrons held in the core, so their moment and levels are left out. Its PAW file is pslibrary's, regenerated with an added f projector that was set by agreement with VASP.", "r²SCAN can choose the wrong magnetic order, or give one to a crystal that really has none."], "caution": "Some of these results are doubtful; see the notes after them.", "values": {"gap_slope_with_pressure_meV_per_GPa": 1.0, "gap_slope_with_log_volume_eV": -0.13, "least_direct_gap_slope_with_log_volume_eV": -0.06, "log_moment_slope_with_log_volume": 0.05, "hydrostatic_bulk_modulus_GPa": 135}, "structure": {"cell": {"a": 12.147, "b": 5.655, "c": 7.139}, "sites": [["Ba", "4c", 0.0949, 0.25, 0.0691], ["Dy", "4c", 0.2121, 0.25, 0.6148], ["Dy", "4c", 0.4257, 0.25, 0.8969], ["Cu", "4c", 0.3392, 0.25, 0.2837], ["O", "4c", 0.3998, 0.25, 0.5813], ["O", "8d", 0.0676, 0.5071, 0.6645], ["O", "8d", 0.2277, 0.0048, 0.3549]], "relaxed_in": "r²SCAN", "starting_structure": "a measured one from the Crystallography Open Database"}, "ground_state": {"method": "r²SCAN", "program": "our DFT code", "energy_above_hull_meV_per_atom": 0, "band_gap_eV": 1.59, "magnetic_order_without_4f_moments": "antiferromagnetic"}, "notes_on_the_results": {"notes": ["With 2% less and more volume (steps of 0.02 in ln V), and the shape and atoms relaxed, in the same magnetic order, the pressure changes by +2.83 and −2.55 GPa, which is a bulk modulus of 135 GPa. Each 1% of volume changes a by 0.27%, b by 0.26% and c by 0.47%.", "The r²SCAN gap changes by +1 meV when squeezed and by −4 meV when stretched, so dE/d ln V is −0.13 eV and dE/dP is 1.0 meV per GPa. The two sides differ, so that slope is rough.", "The least direct gap changes by 0 meV when squeezed and by −3 meV when stretched, so its dE/d ln V is −0.06 eV and its dE/dP is 0.5 meV per GPa. The two sides differ, so that slope is rough.", "The integral of the spin density's size, which is 0.13 μB per atom, changes by −0.09% when squeezed and by +0.10% when stretched, so d ln m/d ln V is 0.05.", "A slope of under 1 eV in the volume is within the method's error, so even its sign is unsure.", "The remaining notes are on the crystal's structure and ground state.", "Without a U, the gap in r²SCAN of a compound with moments on an open d shell can be several times too narrow."]}, "run_times": {"this_property": ["Our DFT code, r²SCAN relaxation in a fixed cell, 7 runs (72 atoms, 48 k-points, spin-polarised): from 3.1 min (3 steps) to 8.7 min (4 steps) on 16 vCPUs, summing to 43 min.", "Our DFT code, r²SCAN single point with band energies, 3 runs (72 atoms, 48 k-points, spin-polarised): from 2.3 min (bands at 25 k-points) to 3.5 min (bands at 30 k-points) on 16 vCPUs (Intel Xeon), summing to 9.0 min.", "Together these used 14 vCPU-hours."]}}